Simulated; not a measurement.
{"formula": "Cu3AsS4", "space_group": "I-42m", "property": "point defect", "of": {"defect": "N on S's site"}, "method": {"name": "HSE06 supercell at one k-point, with the atoms held where r²SCAN left them after a search in PBEsol, and corrected for its size", "program": "VASP 6.6.1, with our DFT code for the band gap and the permittivities, our DFT code for the step to the valence-band top, and pydefect 0.10.1 for the correction", "known_error": "Only two deep acceptors' levels were checked, which were 0.06 and 0.13 eV deeper than measured; those tests had no host whose gap r²SCAN closes. Any check of this hybrid's levels against measurement, here or in the notes, used r²SCAN's step from the supercell's highest filled level to the valence-band top. None was repeated with the hybrid's own step, which is used here. That step is calculated in our DFT code, and is taken to be the same in VASP."}, "notes": ["Charges from +1 to −1 were calculated, in a supercell of 48 atoms whose images lie 9.8 Å apart. There, at one mean-value k-point, away from Γ, VASP relaxed eight defect structures with PBEsol, and then, with r²SCAN, the best at each charge that the defect held. A relaxation stops, often at its first step in the second functional, once it is predicted to gain under 4 meV more in the first or 8 meV in the second, and that gain is counted. One that runs out of steps may have up to 50 meV left. The size correction (after Kumagai and Oba) uses a static permittivity of 15.9 to 16.4 by axis, from our DFT code's perturbation theory with r²SCAN. That functional gives this crystal next to no gap, so the permittivity is a rough one, from a coarse k-mesh that avoids the points of high symmetry.", "Only the nearest neighbours are listed, so longer bonds may be left out.", "The remaining notes are on the crystal's structure and ground state.", "r²SCAN puts Cu's and Ag's filled d levels too high, so such a compound's gap is typically 0.6 to 1.1 eV too narrow, and can close."], "caution": "Some of these results are doubtful; see the notes after them.", "structure": {"cell": {"a": 5.259, "c": 10.481}, "sites": [["Cu", "2a", 0, 0, 0], ["Cu", "4d", 0, 0.5, 0.25], ["As", "2b", 0, 0, 0.5], ["S", "8i", 0.2531, 0.2531, 0.1258]], "relaxed_in": "r²SCAN", "starting_structure": "a calculated one from the Materials Cloud three-dimensional crystals database, as copied in the data set Massive Atomic Diversity"}, "values": {"host_band_gap_eV": 0.73, "stable_charges": [0, -1], "transition_levels": [{"charges": "0/-1", "above_valence_band_eV": null, "below_conduction_band_eV": null}]}, "ground_state": {"method": "r²SCAN", "program": "our DFT code", "energy_above_hull_meV_per_atom": 22, "magnetic_order": "none"}, "notes_on_the_results": {"notes": ["VASP then ran HSE06 on two of the defect's structures and on the perfect cell, with the atoms held. Those are the states that were stable in r²SCAN or might become so, and the hybrid hasn't tested any other charge. The valence-band top is the perfect cell's highest level, moved by HSE06's own step from its k-point to the true top, and the gap of 0.7 eV is HSE06's by our DFT code. The step from the perfect cell's highest filled level to the valence-band top is 0.19 eV, by two HSE06 runs in our DFT code on r²SCAN's structures: the perfect supercell at its one k-point, and the crystal's own cell on a k-mesh. Having only one k-point shifts that level, usually downwards through the exact exchange, and counting the step from it cancels that error.", "A carrier is widely spread in the hybrid. In so small a cell its exchange with itself and the size correction then make its level too deep, so that isn't settled. In our tests such acceptors came out 0.15 to 0.35 eV deeper than measured.", "As the Fermi level rises through the gap, the defect's charge goes from 0 to −1. (0/−1) isn't settled, and came out 0.14 eV above the valence-band top and 0.59 eV below the conduction-band bottom. No positive state was found to be stable in the gap.", "Counting from the valence-band top, the study from r²SCAN's energies, in the same gap, has (0/−1) not settled.", "At a charge of −1, it has 1 As at 1.78 Å and 3 Cu at 1.97 to 2.00 Å, where S had 1 As at 2.26 Å and 3 Cu at 2.27 to 2.30 Å. At a charge of 0, with one unpaired electron and 36% of the atoms' spin on two Cu and one N, it has 1 As at 1.78 Å and 3 Cu at 1.96 to 2.01 Å, where S had 1 As at 2.26 Å and 3 Cu at 2.27 to 2.30 Å.", "At a charge of −1, HSE06 leaves a force of 0.9 eV/Å, net of any in the perfect cell, on an atom, so that state might gain up to some tenths of an eV by relaxing. At a charge of 0 a carrier has a wide orbital, which in so small a cell gains up to 0.15 eV too much by exchange with itself, so it may be bound that much less.", "Not every starting structure settled in the search for a distortion that traps a hole at a charge of −1, so a lower state at a charge of 0 may have been missed."]}, "run_times": {"this_property": ["Our DFT code, r²SCAN single point, 2 runs (8 atoms): 7 s (75 k-points) and 11 s (245 k-points) on 4 vCPUs (AMD EPYC).", "Our DFT code, r²SCAN single point with band energies, 3 runs (8 atoms, 147 k-points): from 12 s (bands at 4 k-points) to 22 s (bands at 90 k-points) on 4 vCPUs (AMD EPYC), summing to 47 s.", "Our DFT code, r²SCAN single point with band energies (8 atoms, 147 k-points, bands at 463 k-points): 17 s on 16 vCPUs (AMD EPYC).", "Our DFT code, HSE06 single point with band energies, 2 runs (8 atoms, 5×5×5 k-mesh): 54 s (bands at 3 k-points) and 58 s (bands at 4 k-points) on 16 vCPUs (AMD EPYC).", "Our DFT code, HSE06 single point (8 atoms, 5×5×5 k-mesh): 28 s on 16 vCPUs (AMD EPYC).", "Our DFT code, r²SCAN DFPT permittivity and Born charges with their ground state (8 atoms, 75 k-points): 3.4 min on 4 vCPUs (AMD EPYC).", "Our DFT code, r²SCAN DFPT Γ-point phonons with their ground state (8 atoms, 75 k-points): 24 min on 4 vCPUs (AMD EPYC).", "pydefect, finite-size charge corrections, 8 runs: 2 to 3 s each on 4 vCPUs, summing to 21 s.", "Our DFT code, HSE06 single point of the perfect supercell for the step to the valence-band top (48 atoms, 1 k-point): 46 s on 16 vCPUs (Intel Xeon).", "Our DFT code, HSE06 single point with band edges for the step to the valence-band top (8 atoms, 180 k-points): 37 s on 16 vCPUs (Intel Xeon).", "Its runs, timed or not, include those on the perfect crystal, and the semilocal search for the defect's structures."]}}